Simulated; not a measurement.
{"property": "binding of a point defect to a dislocation", "host": "GaP", "host_structure": "zinc-blende", "dislocation": "30° Shockley partial", "burgers_vector": "1/6⟨112⟩, 2.23 Å long", "line": "⟨110⟩", "glide_plane": "{111}", "core": "P core", "form": "glide set, with its core atoms paired along the line", "defect": "Ni in place of Ga", "series": ["Substitutes for Ga, and its vacancy, at the 30° Shockley partial (P core) in GaP, by defect", "Ni in place of Ga at the dislocations of GaP, by dislocation"], "definition": "The defect's energy in the perfect crystal less that at its best place found at the core, each over the same cell without it, so that a positive value means attraction. The defect is defined by the atoms added and removed, and may take any shape. The main value has the Fermi level at the middle of each method's own gap, and on each side the charge that HSE06 makes stable there, among those found. The cores' own bands keep their filling.", "cell": "A periodic cell of 576 atoms, 15.4 Å long along the line, has two straight dislocations of opposite sign, joined by a ribbon of intrinsic stacking fault. Each lies 19 Å from the nearest other, and the cell was strained to cancel its mean stress, except along the line. The two cores are chemically unlike, and can carry opposite charges, which shifts each one's electrostatic potential. One dislocation takes the defect.", "method": "Plane-wave PAW DFT in our DFT code, at 0 K, with no vibrations or spin–orbit coupling. Every run has a cutoff of 330 eV (the middle of its fade, and below the program's default for many elements) and Gaussian smearing of 0.01 eV. r²SCAN relaxed the structures, at its own lattice. The values in HSE06 and a dielectric-dependent r²SCAN hybrid (10.7% exact exchange, which is 1/ε∞ in r²SCAN) are single points on those. Each supercell's energy follows our DFT code's search for lower electronic states, magnetic ones included. The reference is a perfect supercell of 576 atoms with the same length along the line. Forces are under 0.02 eV/Å, at the k-point (¼, ¼, ¼). Charged cells have Kumagai and Oba's correction, with r²SCAN's static permittivity (a mean of 11.4), and the two cells are aligned by the potential at the atoms farthest from the cores. A charge counts only where our own test finds its carriers bound to the defect, and not spread through the cell or along a core. A carrier that only a hybrid's own relaxation would trap is missed.", "search": "At the core the learned potential PET-OMat made 67 relaxations, from unlike sites and from random leaps. At each charge of the main search another learned potential relaxed 47 starts. DFT relaxed 17 structures: the lowest of those and some sites picked for their strain or bonding, and at other charges its own lowest and some with a bond opened. The perfect crystal was searched likewise, with 5 in DFT. At the charge −1 at the core, HSE06 was also run on a structure of higher spin (4 P at 2.29–2.34 Å, 2.1 Å from the core's middle), which in r²SCAN has 2 μB and lies 0.15 eV above the best. Each hybrid that ran at that charge takes the lower of the two, which in HSE06 and the dielectric-dependent r²SCAN hybrid is that structure.", "known_errors": "This kind of calculation missed its small check against measurements. In Si, r²SCAN binds neutral O 44% and neutral B 90% more strongly than measured, and neutral Au 53% more weakly, though measurements average over sites. A weaker check of sites, mostly against images of nitride alloys, passed with 9 of 10: in eight cases in GaN, AlN and diamond (four from one experiment) r²SCAN puts the solute on the observed side of the core, as its size alone would, and in GaN it picks the dislocation that gathers more Al, but not the one that gathers more Mg. Binding energies in other hosts, and the charge levels, are unchecked. In 15 repeats, a cell with 1.8 times the atoms changed r²SCAN's binding by 0.025 eV (3%) on average, and by up to 0.08 eV (20%) for a charged dopant in GaAs. In 5, a longer line changed it by 0.016 eV (1%) on average. In 29 random cases, two searches from different seeds, one twice as wide and neither with exchanges of atoms, gave main values within 0.05 eV in 25. For a vacancy and an interstitial in SiC they differed by 0.6 and 0.7 eV (19 and 66%). In 6 cases the energy at some charge differed by over 0.1 eV, so the other charges and the levels are less sure. On 67 bindings in 14 semiconductors, r²SCAN in VASP differed by 0.024 eV (2%) on average, and at most by 0.18 eV (43%), for Cu in InP. That leaves out five in which VASP ended in another spin state, and those in which it gave no value. In 58 tests of r²SCAN, PBEsol and RPBE on small cells, these settings gave forces within 0.5% of those at 600 eV with the default cores.", "doubts": ["A charged defect's binding here includes the electrostatic potential of a charged line, which depends on the distance to the other core, and in a real crystal on its screening.", "Some of these results are doubtful; see the notes after them."], "charge": {"at_the_core": -1, "in_the_perfect_crystal": -1}, "binding_energy_eV": {"r²SCAN": 0.79, "HSE06": 0.69, "dielectric-dependent r²SCAN hybrid": 0.66}, "agreement": "All find attraction. They span 0.13 eV, or 18% of their mean size.", "by_charge": {"+1": {"r²SCAN at the core": "changes the other dislocation's bonds, probably by passing carriers to it", "r²SCAN in the perfect crystal": "leaves holes in a band"}, "0": {"r²SCAN at the core": "4 P at 2.20–2.25 Å, 3.0 μB, and metastable, as freeing carriers to a band gains 0.20 eV", "r²SCAN in the perfect crystal": "4 P at 2.26 Å, 3.0 μB"}, "−1": {"r²SCAN at the core": "4 P at 2.22–2.26 Å, 0.0 μB", "r²SCAN in the perfect crystal": "4 P at 2.27 Å, 2.0 μB", "binding_eV": {"r²SCAN": 0.79, "HSE06": 0.69}}, "−2": {"r²SCAN at the core": "4 P at 2.24–2.27 Å, 1.0 μB", "r²SCAN in the perfect crystal": "4 P at 2.22–2.25 Å, 1.0 μB", "binding_eV": {"r²SCAN": 1.06, "HSE06": 1.05}}, "−3": {"r²SCAN at the core": "4 P at 2.17–2.23 Å, 0.0 μB, but not stable while the clean core is neutral, so the core itself may hold these carriers", "r²SCAN in the perfect crystal": "4 P at 2.17 Å, 0.0 μB"}}, "charge_levels": {"about": "Transitions between the charges that count, in eV above the perfect crystal's valence edge, so with no shallow, hydrogen-like ones. HSE06 has only the charges that r²SCAN makes stable, or nearly so, in or near its gap, at the core or in the crystal. The core's are given only within the window in which the clean core stays neutral, as judged by the clean array's bands and by opening a bond to trap two carriers.", "r²SCAN": {"crystal's_gap": 1.85, "in_the_perfect_crystal": {"0/−1": 0.47, "−1/−2": 1.31}, "window": [0.29, 1.0], "at_the_core": "none found", "binding_eV_with_the_Fermi_level_at_the_window's_ends": [0.61, 0.79]}, "HSE06": {"crystal's_gap": 2.23, "in_the_perfect_crystal": {"0/−1": 0.38, "−1/−2": 1.64}, "window": [0.36, 1.34], "at_the_core": {"−1/−2": 1.28}, "binding_eV_with_the_Fermi_level_at_the_window's_ends": [0.67, 0.75]}}, "by_place": {"about": "r²SCAN's binding at each unlike place that it relaxed, with the charge 0 there and in the perfect crystal. It leaves out 4 where the defect didn't hold that charge or the other dislocation changed, which may be lower.", "columns": ["x from the core's middle (Å)", "y", "the clean site's volume (% over the crystal's)", "nearest atoms", "binding (eV)"], "rows": [[0.9, -6.2, -2.9, "4 P at 2.20–2.25 Å", 0.12], [-8.6, 9.7, 0.2, "4 P at 2.26 Å", 0.0, "between the dislocations"]]}, "structures_in_r²SCAN": {"about": "Of the main states. Atoms are given in Å from the guest, with z along the line, and at the core y normal to {111}. The crystal's nearest neighbours are 2.36 Å apart. A Löwdin charge depends on its basis, and suits only a comparison of the two places.", "clean_core": {"period_ang": 7.71, "in_7.71_ang_of_line": {"rings_of_3_4_5_or_7_atoms": {"5": 3}, "atoms_without_their_four_usual_neighbours": {"P bonded to 3 Ga and 1 P": 2}}, "shortest_and_longest_bonds_ang": {"Ga–P": [2.31, 2.46], "P–P": [2.26, 2.26]}, "least_and_greatest_bond_angle_deg": [90, 126]}, "at_the_core": {"ang_from_the_core's_middle": 1.8, "side": "level with its middle", "clean_site's_Voronoi_volume_percent_over_the_crystal's": 9.5, "clean_site's_neighbours": {"P": 4}, "electron's_potential_energy_at_the_clean_site_over_the_far_atoms'_eV": -0.38, "nearest_atoms": "4 P at 2.22–2.26 Å", "ang_off_its_site": 0.07, "host_atoms_that_moved_over_0.3_bonds": 0, "Lowdin_charge_e": 0.6, "moment_added_to_the_cell_muB": 0.0, "charge_correction_eV": 0.06, "atoms": ["Ni 0.00 0.00 0.00", "P 1.22 -0.84 1.66", "P -1.84 -0.74 1.05", "P 1.12 -0.60 -1.86", "P -0.29 2.16 -0.63", "Ga -1.37 3.08 1.21", "Ga 0.19 0.02 3.60", "Ga -1.92 -3.06 0.35", "Ga 1.95 3.09 -0.50", "Ga 1.32 -2.98 -1.86", "Ga 3.38 0.03 1.64", "P -1.93 -0.91 3.32", "Ga 1.37 -3.15 1.97", "Ga 0.21 0.08 -3.97", "Ga 3.35 0.07 -2.15", "P -0.16 2.35 3.24", "Ga -3.98 0.10 0.66", "P -0.89 -3.77 -1.70", "P 3.19 2.39 1.46"]}, "in_the_perfect_crystal": {"nearest_atoms": "4 P at 2.27 Å", "ang_off_its_site": 0.1, "host_atoms_that_moved_over_0.3_bonds": 0, "Lowdin_charge_e": 0.83, "moment_added_to_the_cell_muB": 2.0, "guest's_Hirshfeld_moment_muB": 1.23, "charge_correction_eV": 0.06, "atoms": ["Ni 0.00 0.00 0.00", "P 1.08 -0.78 1.83", "P -0.07 2.26 -0.14", "P -2.16 -0.71 -0.13", "P 0.98 -0.71 -1.92", "Ga -0.01 -0.01 3.75", "Ga -1.13 3.12 1.78", "Ga 3.28 -0.01 1.86", "Ga 2.12 3.12 -0.10", "Ga -3.33 0.01 1.78", "Ga 1.09 -3.11 1.87", "Ga -2.24 -3.06 -0.09", "Ga 3.23 0.00 -2.00", "Ga 1.06 -3.06 -2.00", "Ga -0.03 0.01 -3.91", "Ga -3.36 0.01 -2.00", "Ga -1.14 3.16 -2.00"]}}, "notes_on_the_results": {"doubts": ["The main value in HSE06 and the dielectric-dependent r²SCAN hybrid is for another structure at the core, which was relaxed with 2 μB, while r²SCAN's has 0."]}, "run_times": ["r²SCAN relaxation of the host alone in the dipole's cell, with a search for lower electronic states, in our DFT code (576 atoms): 46 s on one H200.", "a search of a defect's sites and shapes, with the learned potential PET-OMat, 2 runs (576 atoms): 99 to 130 s each on 16 vCPUs (Intel Xeon).", "r²SCAN relaxation of the defect in the dipole's cell, with a search for lower electronic states, in our DFT code, 17 runs (576 atoms): 92 to 431 s each on one H100.", "relaxations with a learned potential, and not DFT, 10 runs (576 atoms): 2 to 9 s each on one shared H100.", "HSE06 single point of the defect in the dipole's cell, with a search for lower electronic states, in our DFT code, 4 runs (576 atoms): 200 to 454 s each on one H100.", "HSE06 single point of the host alone in the dipole's cell, with a search for lower electronic states, in our DFT code (576 atoms): 86 s on one H100.", "HSE06 single point of the defect in the dipole's cell, with a search for lower electronic states, in our DFT code, which lacked memory, which ended unfinished: 1,519 s on 60 vCPUs (AMD EPYC).", "HSE06 single point of the defect in the dipole's cell, with a search for lower electronic states, in our DFT code, which lacked memory, which ended unfinished: 6,917 s on 32 vCPUs (AMD EPYC).", "HSE06 single point of the defect in the dipole's cell, with no search for lower electronic states, in our DFT code (576 atoms): 29 s on one H100.", "HSE06 single point of the defect in the dipole's cell, at another total spin and with no search for lower electronic states, in our DFT code (576 atoms): 127 s on one H100.", "r²SCAN relaxation of carriers that the clean core traps, in the dipole's cell, with a search for lower electronic states, in our DFT code, 2 runs (576 atoms): 45 to 58 s each on one H200.", "HSE06 single point of carriers that the clean core traps, in the dipole's cell, with a search for lower electronic states, in our DFT code (576 atoms): 82 s on one H200.", "dielectric-dependent r²SCAN hybrid single point of the defect in the dipole's cell, with a search for lower electronic states, in our DFT code, which lacked memory, which ended unfinished: 2,095 s on 60 vCPUs (AMD EPYC).", "dielectric-dependent r²SCAN hybrid single point of the defect in the dipole's cell, with a search for lower electronic states, in our DFT code, which lacked memory, which ended unfinished: 7,199 s on 32 vCPUs (AMD EPYC).", "dielectric-dependent r²SCAN hybrid single point of the defect in the dipole's cell, with no search for lower electronic states, in our DFT code (576 atoms): 37 s on one H100.", "dielectric-dependent r²SCAN hybrid single point of the defect in the dipole's cell, at another total spin and with no search for lower electronic states, in our DFT code (576 atoms): 112 s on one H100.", "dielectric-dependent r²SCAN hybrid single point of the host alone in the dipole's cell, with a search for lower electronic states, in our DFT code (576 atoms): 116 s on one H200.", "r²SCAN relaxation of the host alone in the perfect supercell, with a search for lower electronic states, in our DFT code (576 atoms): 35 s on one H200.", "r²SCAN relaxation of the defect in the perfect supercell, with a search for lower electronic states, in our DFT code, 5 runs (576 atoms): 70 to 116 s each on one H100.", "HSE06 single point of the defect in the perfect supercell, with a search for lower electronic states, in our DFT code, 4 runs (576 atoms): 140 to 396 s each on one H100.", "HSE06 single point of the host alone in the perfect supercell, with a search for lower electronic states, in our DFT code (576 atoms): 79 s on one H200.", "dielectric-dependent r²SCAN hybrid single point of the defect in the perfect supercell, with a search for lower electronic states, in our DFT code (576 atoms): 262 s on one H100.", "dielectric-dependent r²SCAN hybrid single point of the host alone in the perfect supercell, with a search for lower electronic states, in our DFT code (576 atoms): 112 s on one H200.", "dielectric-dependent r²SCAN hybrid single point of the defect in the dipole's cell, with a search for lower electronic states, in our DFT code (576 atoms): 401 s on one H100."]}